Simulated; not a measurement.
{"formula": "BaAg2BiSb", "space_group": "P4/nmm", "property": "Bader charges", "method": {"name": "r²SCAN+rVV10, with Bader's analysis of the density", "program": "our DFT code", "known_error": "In our tests on over 100 crystals, our DFT code's and VASP's mean charges of an element differed by 0.01 e in the median, and by about 0.3 e at most, in perchlorates, where our DFT code's match a calculation with all the electrons."}, "notes": ["Sites are numbered by element in the order of the structure's list, and are given only where an element's atoms differ by 0.05 e or more.", "A Bader charge is not an oxidation state: in a salt it's usually smaller, and in an alloy it also counts how the atoms share the space.", "Our own script averages the atoms' charges, and gives any maximum of the density on a bond between two like atoms of a non-metal or metalloid to those atoms.", "Electrons between the atoms, as in an electride, count as an atom's unless the density has a maximum there.", "The values leave out spin–orbit coupling."], "structure": {"origin_choice": 2, "cell": {"a": 4.825, "c": 11.917}, "sites": [["Ba", "2c", 0.25, 0.25, 0.2332], ["Ag", "2a", 0.75, 0.25, 0], ["Ag", "2c", 0.25, 0.25, 0.6448], ["Bi", "2b", 0.75, 0.25, 0.5], ["Sb", "2c", 0.25, 0.25, 0.8713]], "relaxed_in": "r²SCAN+rVV10", "starting_structure": "a calculated one from the Open Quantum Materials Database"}, "values": {"mean_charges_e": {"Ba": 1.32, "Ag": -0.24, "Bi": -0.22, "Sb": -0.61}, "charges_of_unlike_sites_e": {"Ag1": -0.15, "Ag2": -0.34}, "mean_basin_volumes_Å3": {"Ba": 28.3, "Ag": 23.2, "Bi": 32.4, "Sb": 31.7}}, "ground_state": {"method": "r²SCAN+rVV10", "program": "our DFT code", "energy_above_hull_meV_per_atom": 0, "magnetic_order": "none"}, "run_times": {"this_property": ["Our DFT code, r²SCAN+rVV10 single point with Bader charges (10 atoms, 300 k-points): 39 s on 4 vCPUs (AMD EPYC)."]}}